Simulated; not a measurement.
{"formula": "Ti2AgZn3", "space_group": "P4/mmm", "property": "altermagnetism and spin splitting", "method": {"name": "r²SCAN", "program": "dft", "known_error": "Its classing of a given order agreed with a second analysis for all 137 antiferromagnets in our tests, so it is as sure as the calculated order and structure."}, "notes": ["The remaining notes are on the crystal's structure and ground state.", "r²SCAN can give a metal moments that are too large, or that the real one lacks, and can choose the wrong order."], "caution": "The crystal's structure or ground state is in some doubt; see the notes after the results.", "structure": {"cell": {"a": 2.823, "c": 11.633}, "sites": [["Ti", "2g", 0, 0, 0.3328], ["Ag", "1a", 0, 0, 0], ["Zn", "1d", 0.5, 0.5, 0.5], ["Zn", "2h", 0.5, 0.5, 0.1657]], "relaxed_in": "r²SCAN", "starting_structure": "a calculated one from the Alexandria database"}, "values": {"is_altermagnet": false, "largest_spin_moment_within_a_sphere_μB": 0.78}, "ground_state": {"method": "r²SCAN", "program": "dft", "energy_above_hull_meV_per_atom": 42, "magnetic_order": "antiferromagnetic", "kind_of_order_is_decided_in_this_method": false}, "notes_on_the_results": {"notes": ["In the calculated order, spins are parallel out to 2.82 Å, and opposed in all of the Ti–Ti pairs at 3.89 Å and in none at 3.99 Å. The real crystal's pattern can be another.", "It isn't an altermagnet, since an inversion takes one spin's atoms to the other's, which makes the two spins' bands the same at every k-point. None of the orders that were searched is one.", "The remaining notes are on the crystal's structure and ground state.", "The magnetic order is undecided, since the lowest states are too close to rank with confidence."]}}